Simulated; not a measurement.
{"formula": "VMnP", "space_group": "P-62m", "property": "Bader charges", "method": {"name": "r²SCAN, with Bader's analysis of the density", "program": "our DFT code", "known_error": "In our tests on over 100 crystals, our DFT code's and VASP's mean charges of an element differed by 0.01 e in the median, and by about 0.3 e at most, in perchlorates, where our DFT code's match a calculation with all the electrons."}, "notes": ["Sites are numbered by element in the order of the structure's list, and are given only where an element's atoms differ by 0.05 e or more.", "A Bader charge is not an oxidation state: in a salt it's usually smaller, and in an alloy it also counts how the atoms share the space.", "Our own script averages the atoms' charges, and gives any maximum of the density on a bond between two like atoms of a non-metal or metalloid to those atoms.", "Electrons between the atoms, as in an electride, count as an atom's unless the density has a maximum there.", "The remaining notes are on the crystal's structure and ground state.", "r²SCAN can give a metal moments that are too large, or that the real one lacks, and can choose the wrong order."], "caution": "The crystal's structure or ground state is in some doubt; see the notes after the results.", "structure": {"cell": {"a": 6.128, "c": 3.336}, "sites": [["V", "3f", 0.4081, 0, 0], ["Mn", "3g", 0.7447, 0, 0.5], ["P", "1a", 0, 0, 0], ["P", "2d", "1/3", "2/3", 0.5]], "relaxed_in": "r²SCAN", "starting_structure": "a calculated one from the Open Quantum Materials Database"}, "values": {"mean_charges_e": {"V": 1.1, "Mn": 0.37, "P": -1.46}, "charges_of_unlike_sites_e": {"P1": -1.4, "P2": -1.49}, "mean_basin_volumes_Å3": {"V": 9.7, "Mn": 10.5, "P": 16.0}}, "ground_state": {"method": "r²SCAN", "program": "our DFT code", "energy_above_hull_meV_per_atom": 10, "magnetic_order": "ferrimagnetic"}, "notes_on_the_results": {"notes": ["The remaining notes are on the crystal's structure and ground state.", "The crystal lies 10 meV per atom above another structure of this formula, one built by analogy with a form of VFeP, in space group Pnma.", "A non-collinear magnetic order, of which none was calculated, is likely to be lower.", "In its magnetic order, a distortion shifts atoms by up to 0.04 Å, which is averaged out in the structure that is given."]}, "run_times": {"this_property": ["Our DFT code, r²SCAN single point with Bader charges (9 atoms, 792 k-points, spin-polarised): 58 s on 16 vCPUs (AMD EPYC)."]}}